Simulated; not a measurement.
{"formula": "Ca2Pt2Zn15", "space_group": "R-3m", "property": "electric field gradients and quadrupole couplings", "method": {"name": "r²SCAN", "program": "dft", "known_error": "These runs use's own PAW data, which differ from the ground state's."}, "notes": ["The gradients are for atoms at rest. Vzz is the tensor's principal value of largest size. A coupling is the size of eQVzz/h, for the isotope's tabulated quadrupole moment Q (Stone, IAEA, INDC(NDS)-0833, 2021). A site's number counts its element's sites in the structure's order.", "Spin–orbit coupling is left out, which can move the gradients at and beside Pt. In our tests it moved some heavy elements' by next to nothing, and Bi's in Bi₂Se₃ by over half.", "We haven't compared a gradient at Pt with measurement, so the known error doesn't cover it."], "caution": "Some of these results are doubtful; see the notes after them.", "structure": {"cell": {"a": 8.951, "c": 12.975}, "sites": [["Ca", "6c", 0, 0, 0.3385], ["Pt", "6c", 0, 0, 0.1105], ["Zn", "9d", 0.5, 0, 0.5], ["Zn", "18f", 0.2867, 0, 0], ["Zn", "18h", 0.1659, 0.8341, 0.486]], "relaxed_in": "r²SCAN", "starting_structure": "a calculated one from the Alexandria database"}, "values": {"sites": {"Ca": {"Vzz_1e21_V_per_m2": -1.03, "asymmetry": 0.0, "isotope": "43Ca", "quadrupole_coupling_size_MHz": 1.02, "highest_NQR_line_MHz": 0.218}, "Pt": {"Vzz_1e21_V_per_m2": 3.29, "asymmetry": 0.0, "Vzz_axis": "along c (along its bonds to Ca and Pt)"}, "Zn1": {"Vzz_1e21_V_per_m2": -3.53, "asymmetry": 0.66, "isotope": "67Zn", "quadrupole_coupling_size_MHz": 10.4, "highest_NQR_line_MHz": 2.92}, "Zn2": {"Vzz_1e21_V_per_m2": -2.47, "asymmetry": 0.36, "isotope": "67Zn", "quadrupole_coupling_size_MHz": 7.28, "highest_NQR_line_MHz": 2.13}, "Zn3": {"Vzz_1e21_V_per_m2": 2.41, "asymmetry": 0.03, "isotope": "67Zn", "quadrupole_coupling_size_MHz": 7.11, "highest_NQR_line_MHz": 2.13}}}, "ground_state": {"method": "r²SCAN", "program": "dft", "energy_above_hull_meV_per_atom": 41, "magnetic_order": "none"}, "notes_on_the_results": {"notes": ["By Löwdin's projections in the DFT code, Pt's d orbitals hold 9.35 electrons, and dxy + dx²−y² − (dxz + dyz)/2 − dz² is −0.04, with z along the axis of Vzz. These counts move charge from anions to cations, so they compare only between sites with like neighbours, and to about 0.03 electron. A positive imbalance makes Vzz more positive, but uneven p orbitals, which aren't counted, often outweigh it.", "The gradient at Pt is what is left of large parts that cancel.", "At Ca, Zn1, Zn2 and Zn3, a coarser mesh of k-points may change the gradient by up to a quarter, or by 0.04 × 10²¹ V/m² where it is small."]}, "run_times": {"this_property": ["r²SCAN single point with electric field gradients (19 atoms, 720 k-points): 80 s on 4 vCPUs (Intel Xeon).", "r²SCAN single point with electric field gradients on a coarser k-mesh as a check (19 atoms, 400 k-points): 78 s on 4 vCPUs (Intel Xeon).", "r²SCAN single point (19 atoms, 400 k-points): 34 s on 16 vCPUs (Intel Xeon).", "Together these used 20 vCPU-minutes."]}}